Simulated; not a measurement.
{"series": "Crystals in Pnma with 4+4 Ge, 4 Li and 4 X in the primitive cell: Hall coefficients", "what_changes": "the element X, and at times its site or the structure's type", "about": "These values are gathered from the members' own records, and the series may have further members that aren't given here. A pair of members is compared in the methods that have both. The methods disagree on it if two put it in opposite orders, each by more than any stated margin, and it's otherwise too close to tell if one is within that margin. Signs are counted likewise. A percentage is null where the mean size is within the margin. Agreement between methods doesn't show that they're right.", "quantities": [{"quantity": "the mean weak-field Hall coefficient at 295 K, for equal mean free paths, in 1e-10 m³/C", "methods_and_checks": ["Plane-wave PAW DFT, on perfect crystals at zero pressure, some of which may really be disordered, or stable only at another pressure or temperature. The main method is r²SCAN. Every method takes the main one's 0 K lattice. The transport is semiclassical, and the scattering isn't calculated: all states are assumed to have equal paths. The mean is a third of the Hall tensor's trace, and is negative for electrons. Our Hall coefficients missed their lab check, which was fixed beforehand for equal paths. In 15 nonmagnetic compounds at room temperature, two of them silicides and none an aluminide, the main method's differed from the measured ones by a median 59%, with one sign wrong, and 5 of 14 elements' signs were wrong too. For equal times the compounds' differed by 57%, with no sign wrong. With the phonons' own scattering they differed by 39%, with no sign wrong, in the 14 that gave a value. Most of the measurements are of films or were read off figures, and three doubtful ones were left out. Other studies of three of our worst misses, which we looked for only afterwards, differ from those used by up to tenfold and lie nearer to ours, so these figures may overstate our errors up to twofold."], "members": [{"member": "LiCaGe2 (Pnma)", "note": "In r²SCAN its ρλ differs 2.8-fold between directions, so a polycrystal's Hall coefficient can lie far from this mean.", "r²SCAN": 7.39, "PBEsol": 7.1, "LAK": 7.59, "HSE06": 7.63, "r²SCAN with spin–orbit coupling": 7.36}, {"member": "LiSrGe2 (Pnma)", "note": "For a field along at least one axis, the Hall coefficient's sign depends on the scattering. In r²SCAN its ρλ differs 5.2-fold between directions, so a polycrystal's Hall coefficient can lie far from this mean.", "r²SCAN": -4.67, "PBEsol": -5.96, "LAK": -3.34, "HSE06": -3.84, "r²SCAN with spin–orbit coupling": -4.76}, {"member": "LiBaGe2 (Pnma)", "note": "The mean Hall coefficient's sign depends on the scattering: r²SCAN's for equal paths is the opposite of that for equal times, and so may be wrong. In r²SCAN its ρλ differs 15-fold between directions, so a polycrystal's Hall coefficient can lie far from this mean. In LAK the Hall tensor's terms change sharply with energy, which our row of energies may not resolve, so at 295 K it may be 10% off or more.", "r²SCAN": -4.75, "PBEsol": -7.42, "LAK": -2.21, "HSE06": -4.25, "r²SCAN with spin–orbit coupling": -4.66}, {"member": "LiLaGe2 (Pnma)", "note": "In r²SCAN its bands' parts of the mean Hall coefficient for equal paths nearly cancel, so unequal scattering could change even its sign. In r²SCAN its ρλ differs 2.4-fold between directions, so a polycrystal's Hall coefficient can lie far from this mean.", "r²SCAN": -1.41, "PBEsol": 0.927, "LAK": -2.26, "HSE06": -3.11, "r²SCAN with spin–orbit coupling": -2.35}], "agreement": {"margin": 0.05, "all methods": {"on_each_member's_sign": {"agree": 3, "disagree": 1}, "on_each_pair's_order": {"agree": 4, "disagree": 1, "too_close_to_tell": 1}}, "PBEsol against r²SCAN": {"on_each_member's_sign": {"agree": 3, "disagree": 1}, "on_each_pair's_order": {"agree": 6, "disagree": 0}, "mean_difference": -0.478, "mean_absolute_difference_as_percent_of_the_mean_size": 36.2, "mean_absolute_difference_in_changes_between_members_as_percent_of_their_mean_size": 40.4}, "LAK against r²SCAN": {"on_each_member's_sign": {"agree": 4, "disagree": 0}, "on_each_pair's_order": {"agree": 4, "disagree": 1, "too_close_to_tell": 1}, "mean_difference": 0.805, "mean_absolute_difference_as_percent_of_the_mean_size": 27.0, "mean_absolute_difference_in_changes_between_members_as_percent_of_their_mean_size": 28.5}, "HSE06 against r²SCAN": {"on_each_member's_sign": {"agree": 4, "disagree": 0}, "on_each_pair's_order": {"agree": 6, "disagree": 0}, "mean_difference": -0.0325, "mean_absolute_difference_as_percent_of_the_mean_size": 17.9, "mean_absolute_difference_in_changes_between_members_as_percent_of_their_mean_size": 19.8}, "r²SCAN with spin–orbit coupling against r²SCAN": {"on_each_member's_sign": {"agree": 4, "disagree": 0}, "on_each_pair's_order": {"agree": 5, "disagree": 1}, "mean_difference": -0.242, "mean_absolute_difference_as_percent_of_the_mean_size": 6.3, "mean_absolute_difference_in_changes_between_members_as_percent_of_their_mean_size": 7.9}}}, {"quantity": "the mean weak-field Hall coefficient at 295 K, for equal relaxation times, in 1e-10 m³/C", "methods_and_checks": ["Plane-wave PAW DFT, on perfect crystals at zero pressure, some of which may really be disordered, or stable only at another pressure or temperature. The main method is r²SCAN. Every method takes the main one's 0 K lattice. The transport is semiclassical, and the scattering isn't calculated: all states are assumed to have equal times. The mean is a third of the Hall tensor's trace, and is negative for electrons. Our Hall coefficients missed their lab check, which was fixed beforehand for equal paths. In 15 nonmagnetic compounds at room temperature, two of them silicides and none an aluminide, the main method's differed from the measured ones by a median 59%, with one sign wrong, and 5 of 14 elements' signs were wrong too. For equal times the compounds' differed by 57%, with no sign wrong. With the phonons' own scattering they differed by 39%, with no sign wrong, in the 14 that gave a value. Most of the measurements are of films or were read off figures, and three doubtful ones were left out. Other studies of three of our worst misses, which we looked for only afterwards, differ from those used by up to tenfold and lie nearer to ours, so these figures may overstate our errors up to twofold."], "members": [{"member": "LiCaGe2 (Pnma)", "note": "In r²SCAN its ρλ differs 2.8-fold between directions, so a polycrystal's Hall coefficient can lie far from this mean.", "r²SCAN": 8.55, "PBEsol": 7.95, "LAK": 8.82, "HSE06": 8.98, "r²SCAN with spin–orbit coupling": 8.23}, {"member": "LiSrGe2 (Pnma)", "note": "For a field along at least one axis, the Hall coefficient's sign depends on the scattering. In r²SCAN its ρλ differs 5.2-fold between directions, so a polycrystal's Hall coefficient can lie far from this mean.", "r²SCAN": -1.67, "PBEsol": -3.56, "LAK": -0.687, "HSE06": -1.53, "r²SCAN with spin–orbit coupling": -1.66}, {"member": "LiBaGe2 (Pnma)", "note": "The mean Hall coefficient's sign depends on the scattering: r²SCAN's for equal paths is the opposite of that for equal times, and so may be wrong. In r²SCAN its ρλ differs 15-fold between directions, so a polycrystal's Hall coefficient can lie far from this mean. In LAK the Hall tensor's terms change sharply with energy, which our row of energies may not resolve, so at 295 K it may be 10% off or more.", "r²SCAN": 2.99, "PBEsol": 0.738, "LAK": 4.03, "HSE06": 2.9, "r²SCAN with spin–orbit coupling": 2.98}, {"member": "LiLaGe2 (Pnma)", "note": "In r²SCAN its bands' parts of the mean Hall coefficient for equal paths nearly cancel, so unequal scattering could change even its sign. In r²SCAN its ρλ differs 2.4-fold between directions, so a polycrystal's Hall coefficient can lie far from this mean.", "r²SCAN": -6.0, "PBEsol": -3.93, "LAK": -6.5, "HSE06": -5.9, "r²SCAN with spin–orbit coupling": -7.02}], "agreement": {"margin": 0.05, "all methods": {"on_each_member's_sign": {"agree": 4, "disagree": 0}, "on_each_pair's_order": {"agree": 6, "disagree": 0}}, "PBEsol against r²SCAN": {"on_each_member's_sign": {"agree": 4, "disagree": 0}, "on_each_pair's_order": {"agree": 6, "disagree": 0}, "mean_difference": -0.668, "mean_absolute_difference_as_percent_of_the_mean_size": 35.5, "mean_absolute_difference_in_changes_between_members_as_percent_of_their_mean_size": 29.5}, "LAK against r²SCAN": {"on_each_member's_sign": {"agree": 4, "disagree": 0}, "on_each_pair's_order": {"agree": 6, "disagree": 0}, "mean_difference": 0.448, "mean_absolute_difference_as_percent_of_the_mean_size": 14.5, "mean_absolute_difference_in_changes_between_members_as_percent_of_their_mean_size": 11.0}, "HSE06 against r²SCAN": {"on_each_member's_sign": {"agree": 4, "disagree": 0}, "on_each_pair's_order": {"agree": 6, "disagree": 0}, "mean_difference": 0.145, "mean_absolute_difference_as_percent_of_the_mean_size": 4.0, "mean_absolute_difference_in_changes_between_members_as_percent_of_their_mean_size": 3.3}, "r²SCAN with spin–orbit coupling against r²SCAN": {"on_each_member's_sign": {"agree": 4, "disagree": 0}, "on_each_pair's_order": {"agree": 6, "disagree": 0}, "mean_difference": -0.335, "mean_absolute_difference_as_percent_of_the_mean_size": 7.1, "mean_absolute_difference_in_changes_between_members_as_percent_of_their_mean_size": 7.0}}}, {"quantity": "the transverse magnetoresistance at 295 K, in 10 T and for a path of 10 nm, in %", "methods_and_checks": ["Plane-wave PAW DFT, on perfect crystals at zero pressure, some of which may really be disordered, or stable only at another pressure or temperature. The main method is r²SCAN. Every method takes the main one's 0 K lattice. The transport is semiclassical, and the scattering isn't calculated: all states are assumed to have equal paths. It's a mean over three axes at right angles, and has no lab check."], "members": [{"member": "LiCaGe2 (Pnma)", "r²SCAN": 0.54, "PBEsol": 0.64, "LAK": 0.52, "HSE06": 0.54, "r²SCAN with spin–orbit coupling": 1.6}, {"member": "LiSrGe2 (Pnma)", "r²SCAN": 0.73, "PBEsol": 0.79, "LAK": 0.71, "HSE06": 0.75, "r²SCAN with spin–orbit coupling": 2.3}, {"member": "LiBaGe2 (Pnma)", "r²SCAN": 0.69, "PBEsol": 0.88, "LAK": 0.59, "HSE06": 0.66, "r²SCAN with spin–orbit coupling": 3.0}, {"member": "LiLaGe2 (Pnma)", "r²SCAN": 2.2, "PBEsol": 2.5, "LAK": 2.1, "HSE06": 2.1, "r²SCAN with spin–orbit coupling": 2.6}], "agreement": {"margin": 0.01, "all methods": {"on_each_member's_sign": {"agree": 4, "disagree": 0}, "on_each_pair's_order": {"agree": 4, "disagree": 2}}, "PBEsol against r²SCAN": {"on_each_member's_sign": {"agree": 4, "disagree": 0}, "on_each_pair's_order": {"agree": 5, "disagree": 1}, "mean_difference": 0.162, "mean_absolute_difference_as_percent_of_the_mean_size": 15.6, "mean_absolute_difference_in_changes_between_members_as_percent_of_their_mean_size": 16.1}, "LAK against r²SCAN": {"on_each_member's_sign": {"agree": 4, "disagree": 0}, "on_each_pair's_order": {"agree": 6, "disagree": 0}, "mean_difference": -0.06, "mean_absolute_difference_as_percent_of_the_mean_size": 5.8, "mean_absolute_difference_in_changes_between_members_as_percent_of_their_mean_size": 6.4}, "HSE06 against r²SCAN": {"on_each_member's_sign": {"agree": 4, "disagree": 0}, "on_each_pair's_order": {"agree": 6, "disagree": 0}, "mean_difference": -0.0275, "mean_absolute_difference_as_percent_of_the_mean_size": 3.6, "mean_absolute_difference_in_changes_between_members_as_percent_of_their_mean_size": 7.8}, "r²SCAN with spin–orbit coupling against r²SCAN": {"on_each_member's_sign": {"agree": 4, "disagree": 0}, "on_each_pair's_order": {"agree": 4, "disagree": 2}, "mean_difference": 1.33, "mean_absolute_difference_as_percent_of_the_mean_size": 128.4, "mean_absolute_difference_in_changes_between_members_as_percent_of_their_mean_size": 124.3}}}]}